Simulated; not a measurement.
{"formula": "Y2NiRuGa4", "space_group": "Amm2", "property": "electric field gradients and quadrupole couplings", "method": {"name": "r²SCAN", "program": "our DFT code", "known_error": "In our tests on 74 crystals, 83 quadrupole couplings of various elements lay typically 10% from the measured ones, and within 25% four times in five, though small ones can be far off."}, "notes": ["The gradients are for atoms at rest. Vzz is the tensor's principal value of largest size. A coupling is the size of eQVzz/h, for the isotope's tabulated quadrupole moment Q (Stone, IAEA, INDC(NDS)-0833, 2021). A site's number counts its element's sites in the structure's order.", "The gradient at Ni is less sure than the known error says. In our repeats of gradients over 0.3 × 10²¹ V/m² that passed our other checks, our DFT code's and VASP's sizes differed by over a quarter at 17 of 48 sites of Ni and 12 of 44 of Ir, against 4% of all others."], "caution": "Some of these results are doubtful; see the notes after them.", "structure": {"cell": {"a": 6.817, "b": 4.111, "c": 10.148}, "sites": [["Y", "2a", 0, 0, 0], ["Y", "2b", 0.5, 0, 0.1396], ["Ni", "2a", 0, 0, 0.2806], ["Ru", "2b", 0.5, 0, 0.8596], ["Ga", "4c", 0.1867, 0, 0.7167], ["Ga", "4c", 0.2959, 0, 0.4216]], "relaxed_in": "r²SCAN", "starting_structure": "a calculated one from the Open Quantum Materials Database"}, "values": {"sites": {"Y1": {"Vzz_1e21_V_per_m2": 5.27, "asymmetry": 0.74}, "Y2": {"Vzz_1e21_V_per_m2": -7.7, "asymmetry": 0.53}, "Ni": {"Vzz_1e21_V_per_m2": 2.85, "asymmetry": 0.79, "isotope": "61Ni", "quadrupole_coupling_size_MHz": 11.2, "highest_NQR_line_MHz": 6.13}, "Ru": {"Vzz_1e21_V_per_m2": 2.76, "asymmetry": 0.7, "isotope": "101Ru", "quadrupole_coupling_size_MHz": 30.7, "highest_NQR_line_MHz": 8.52}, "Ga1": {"Vzz_1e21_V_per_m2": 6.5, "asymmetry": 0.4, "Vzz_axis": "along c", "isotope": "69Ga", "quadrupole_coupling_size_MHz": 26.9, "highest_NQR_line_MHz": 13.8}, "Ga2": {"Vzz_1e21_V_per_m2": 7.27, "asymmetry": 0.28, "Vzz_axis": "at 47° to its shortest bond (to Ni)", "isotope": "69Ga", "quadrupole_coupling_size_MHz": 30.1, "highest_NQR_line_MHz": 15.2}}}, "ground_state": {"method": "r²SCAN", "program": "our DFT code", "energy_above_hull_meV_per_atom": 30, "magnetic_order": "none"}, "notes_on_the_results": {"notes": ["By Löwdin's projections, Ga1's p orbital along the axis of Vzz holds 0.73 electrons, and the two across it 0.84 each on average; Ga2's p orbital along the axis of Vzz holds 0.70 electrons, and the two across it 0.79 each on average. These counts move charge from anions to cations, so they compare only between sites with like neighbours, and to about 0.03 electron. In our tests an imbalance of under 0.2 electron followed the gradient poorly.", "At Y1, Y2, Ni and Ru, a coarser mesh of k-points may change the gradient by up to a quarter, or by 0.04 × 10²¹ V/m² where it is small."]}, "run_times": {"this_property": ["Our DFT code, r²SCAN single point with electric field gradients, 2 runs (8 atoms): 26 s (1,344 k-points) and 53 s (2,880 k-points) on 16 vCPUs (AMD EPYC).", "Our DFT code, r²SCAN single point (8 atoms, 600 k-points): 68 s on 4 vCPUs (AMD EPYC).", "Together these used 26 vCPU-minutes."]}}